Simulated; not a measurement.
{"formula": "BaAlTaO5", "space_group": "C2/c", "property": "Bader charges", "method": {"name": "r²SCAN, with Bader's analysis of the density", "program": "our DFT code", "known_error": "In our tests on over 100 crystals, our DFT code's and VASP's mean charges of an element differed by 0.01 e in the median, and by about 0.3 e at most, in perchlorates, where our DFT code's match a calculation with all the electrons."}, "notes": ["Sites are numbered by element in the order of the structure's list, and are given only where an element's atoms differ by 0.05 e or more.", "A Bader charge is not an oxidation state: in a salt it's usually smaller, and in an alloy it also counts how the atoms share the space.", "Our own script averages the atoms' charges, and gives any maximum of the density on a bond between two like atoms of a non-metal or metalloid to those atoms.", "The values leave out spin–orbit coupling.", "The remaining notes are on the crystal's structure and ground state.", "In a wide-gap oxide of Ti, V, Nb, Ta, Mo or W, the gap in r²SCAN is typically 0 to 15% below the measured edge of absorption, by our tests."], "values": {"mean_charges_e": {"Ba": 1.61, "Al": 2.56, "Ta": 3.06, "O": -1.45}, "charges_of_unlike_sites_e": {"O1": -1.29, "O2": -1.49, "O3": -1.48}, "mean_basin_volumes_Å3": {"Ba": 23.1, "Al": 3.7, "Ta": 9.0, "O": 15.4}}, "structure": {"cell": {"a": 7.047, "b": 9.353, "c": 7.521, "beta": 114.51}, "sites": [["Ba", "4e", 0, 0.3323, 0.25], ["Al", "4e", 0, 0.6897, 0.25], ["Ta", "4a", 0, 0, 0], ["O", "4e", 0, 0.056, 0.25], ["O", "8f", 0.0854, 0.1986, 0.6051], ["O", "8f", 0.2043, 0.4282, 0.8985]], "relaxed_in": "r²SCAN", "starting_structure": "a calculated one from the Alexandria database"}, "ground_state": {"method": "r²SCAN", "program": "our DFT code", "energy_above_hull_meV_per_atom": 39, "magnetic_order": "none"}, "run_times": {"this_property": ["Our DFT code, r²SCAN single point with Bader charges (16 atoms, 180 k-points): 10 s on 16 vCPUs (AMD EPYC)."]}}